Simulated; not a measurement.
{"formula": "AuHf3N2", "space_group": "P6_3/mmc", "property": "Bader charges", "method": {"name": "r²SCAN, with Bader's analysis of the density", "program": "our DFT code", "known_error": "In our tests on over 100 crystals, our DFT code's and VASP's mean charges of an element differed by 0.01 e in the median, and by about 0.3 e at most, in perchlorates, where our DFT code's match a calculation with all the electrons."}, "notes": ["Sites are numbered by element in the order of the structure's list, and are given only where an element's atoms differ by 0.05 e or more.", "A Bader charge is not an oxidation state: in a salt it's usually smaller, and in an alloy it also counts how the atoms share the space.", "Our own script averages the atoms' charges, and gives any maximum of the density on a bond between two like atoms of a non-metal or metalloid to those atoms.", "Electrons between the atoms, as in an electride, count as an atom's unless the density has a maximum there.", "The values leave out spin–orbit coupling."], "values": {"mean_charges_e": {"Au": -1.58, "Hf": 1.87, "N": -2.01}, "charges_of_unlike_sites_e": {"Hf1": 1.97, "Hf2": 1.81}, "mean_basin_volumes_Å3": {"Au": 25.2, "Hf": 12.3, "N": 12.2}}, "structure": {"cell": {"a": 3.25, "c": 18.929}, "sites": [["Au", "2b", 0, 0, 0.25], ["Hf", "2a", 0, 0, 0], ["Hf", "4f", "1/3", "2/3", 0.1341], ["N", "4f", "1/3", "2/3", 0.569]], "relaxed_in": "r²SCAN", "starting_structure": "a calculated one from the Open Quantum Materials Database"}, "ground_state": {"method": "r²SCAN", "program": "our DFT code", "energy_above_hull_meV_per_atom": 99, "magnetic_order": "none"}, "run_times": {"this_property": ["Our DFT code, r²SCAN single point with Bader charges (12 atoms, 675 k-points): 67 s on 4 vCPUs (Intel Xeon)."]}}